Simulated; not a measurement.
{"formula": "TiAs", "space_group": "P6_3/mmc", "property": "Bader charges", "method": {"name": "r²SCAN, with Bader's analysis of the density", "program": "our DFT code", "known_error": "In our tests on over 100 crystals, our DFT code's and VASP's mean charges of an element differed by 0.01 e in the median, and by about 0.3 e at most, in perchlorates, where our DFT code's match a calculation with all the electrons."}, "notes": ["A Bader charge is not an oxidation state: in a salt it's usually smaller, and in an alloy it also counts how the atoms share the space.", "Our own script averages the atoms' charges, and gives any maximum of the density on a bond between two like atoms of a non-metal or metalloid to those atoms.", "Electrons between the atoms, as in an electride, count as an atom's unless the density has a maximum there."], "structure": {"cell": {"a": 3.672, "c": 6.039}, "sites": [["Ti", "2a", 0, 0, 0], ["As", "2c", "1/3", "2/3", 0.25]], "relaxed_in": "r²SCAN", "starting_structure": "a calculated one from the Materials Project"}, "values": {"mean_charges_e": {"Ti": 1.44, "As": -1.44}, "mean_basin_volumes_Å3": {"Ti": 10.4, "As": 24.8}}, "ground_state": {"method": "r²SCAN", "program": "our DFT code", "energy_above_hull_meV_per_atom": 7, "magnetic_order": "none"}, "notes_on_the_results": {"notes": ["The remaining notes are on the crystal's structure and ground state.", "The crystal lies 7 meV per atom above another structure of this formula, one from the Materials Project in space group P6_3/mmc too but with its atoms arranged differently."]}, "run_times": {"this_property": ["Our DFT code, r²SCAN single point with Bader charges (4 atoms, 3,564 k-points): 13 s on 4 vCPUs (AMD EPYC)."]}}